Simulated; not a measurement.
{"property": "capture of carriers at a defect's level", "host": "α-Al₂O₃", "formula": "Al2O3", "space_group": "R-3c", "defect": "Fe on a site of Al", "symbol": "Fe_Al", "level": "(+1/0)", "method": "Every value is calculated by DFT, and not measured, in our plane-wave PAW DFT code. Each is under its method's name: the screened hybrid HSE06; DD-r²SCAN, which is r²SCAN with a share of 1/ε∞ = 0.322 of unscreened exact exchange; the middle-range hybrid HISS; or plain r²SCAN, whose gap is too narrow. The cell has 190 sites, on r²SCAN's lattice, with one mean-value k-point and smooth cutoffs centred on 510 eV (HSE06 and HISS) and 540 eV (DD-r²SCAN and r²SCAN). Each charge's start came from a search of many sites, shapes and spins in r²SCAN and HSE06, on an earlier build. HSE06 relaxed those starts. To find two states that a downhill path joins, one charge's structure is then given the other charge and relaxed. Each method relaxed both states at those spins, and followed each along the line through the minima, with closed shells kept unpolarised. Lower electronic states were searched for at both minima's structures, and not at the other points. The points take a looser SCF tolerance than the default, which moved a test's energy by under 0.2 meV. Where the carrier leaves its orbital on the defect, the difference of the two curves is extended as a straight line. Levels have Kumagai and Oba's correction (Phys. Rev. B 89, 195205), and count from that method's own band edges. The ions beyond the cell are added, as a second vibration that a point charge displaces, to the relaxation energies, Huang–Rhys factors, light, barriers and cross-sections. Cross-sections follow Alkauskas, Yan and Van de Walle (Phys. Rev. B 90, 075202), on each method's anharmonic curves. All take HSE06's electron–phonon coupling with the bands within 26 meV of the edge, uncorrected for the cell's charge, and a point charge's Sommerfeld factor at HSE06's harmonic mean mass. That analysis is by our own code. There is no spin–orbit coupling, dispersion term, vibrational entropy or narrowing of the gap by vibrations.", "lab_check": {"result": "This kind missed most of the marks that were set before it was compared with measurements. Only its levels passed. The figures are HSE06's, mostly for Si, Ge and GaN, and no gate oxide or silicon nitride was checked.", "levels": "Passed in HSE06 and DD-r²SCAN, and missed in the other two. 55 of 57 were found, and missed by 0.13 eV on average (10% of the gap), and by up to 0.67. DD-r²SCAN's missed by 0.13, HISS's by 0.18 and r²SCAN's by 0.28. Differences within a host missed by 0.14 eV, which is 90% of their mean size, though those over 0.2 eV had the right sign in 93% of pairs. The only three in oxides (Ga₂O₃ and ZnO) were all about 0.4 eV too shallow (34 to 71% of their depth). HSE06's gaps of GaN and AlN are 8% too narrow, and the other hybrids' 5 to 16% too wide. Oxides' gaps may be further off.", "relaxation_energies": "Missed. 20 were too large by 0.17 eV on average (53% of the measured mean), as an offset and not a factor, and the other hybrids' were larger still. In GaN about 0.07 eV of that comes from how the measured ones are defined. Changes within a host were good to 28%, and those over 0.1 eV had the right sign in 96% of pairs. Ten phonon energies were 37% too low, largely as they leave out the ions beyond the cell.", "light": "Missed. All 16 energies were too low, by 0.45 eV on average (17%; DD-r²SCAN's missed by 12% and HISS's by 11%) and by up to 1.3 in ZnO, though changes over 0.2 eV within a host all had the right sign. Ten widths in GaN were within 11% on average, but their order was unreliable.", "cross_sections": "Missed badly. 30 of 44 got a value. The 16 that release under three times their relaxation energy were off by a median factor of 10, and by up to 10⁵. The other 14 were off by a median factor of about 6,000, and by up to 10¹⁰ or more, nearly all too low, as were all 7 at attractive centres.", "barriers": "Missed. The cross-sections' own had a value for only 11, which missed by 0.02 eV on average, or as much as their size. Of the 16 classical barriers on the curves, 8 were under 0.1 eV, and the rest were 0.12 to 2.3 eV. So a high barrier or a small cross-section here doesn't show that the real capture is slow."}, "known_error": "A random sample, of 69 levels of 25 defects, was repeated in HSE06 in a cell about twice as large, at one k-point. In gaps over 2 eV the levels moved by 0.3% of the gap on average, the relaxation energies by 1.5% of their mean and the barriers by 5% of theirs. In narrower gaps those were 1.3%, 7% and 27%, the last mostly in a few cases. Cross-sections typically moved under twofold, but at worst by over 10⁵ (in Ge). By the later, fuller set of those repeats, about one in nine distances between the minima, and one in seven Huang–Rhys factors, moved by 10% or more. Searching 26 crossings in all coordinates changed their barriers by about 20% of their mean, and lowered 5 by over 0.1 eV. In a small cell, VASP's HSE06 repeated 172 sums of the two relaxation energies to 0.3% of their mean in the wider gaps, and to 0.5% in the narrower. In one more it ended in another electronic state, and was 55% higher. A barrier that rests on an extended curve is rough. Searching 61 defects again, with three times the random moves, found a lower state at 7 of their 183 stable charges (4%).", "definitions": "Q is the mass-weighted distance along the straight line from the higher charge's minimum (x = 0) to the lower's (x = 1). A charge's relaxation energy is its energy at the other's structure above its own minimum. Its phonon energy is from the cell's curvature along Q about that minimum, and its Huang–Rhys factor counts the phonons in its relaxation. A barrier on the curves is the least classical energy at which the two states meet, with the carrier at its band's edge. Tunnelling or a crossing off the line can make a real activation energy far lower, and a repulsive centre's field adds to it. Marcus's is (released − λ)²/4λ, for the mean relaxation energy λ, where the two are within twofold. A capture is inverted if it releases more than the final charge's relaxation energy. Light's energies are vertical ones, between the level and that band's edge. They're given where they lie in the gap and both charges keep the carrier on the defect, and don't show that it glows. A width is at half height, for a Gaussian. It takes one vibration along the line for all those in the cell, and so is narrower than they would give wherever soft and stiff ones both take part. A cross-section is for direct capture by many phonons alone, into one final structure, and is the coefficient over √(3kT/m), with the density-of-states mass. It leaves out capture through excited or hydrogen-like states, other vibrations, Auger capture and light, so a real one can be far larger. The carrier is taken to be in its band, though many oxides trap holes by themselves. A host's atom between the sites, with an empty site beside it, has sometimes just swung aside by about 1 Å, with its bonds whole. A small v is a vacancy.", "notes_with_values_in_HSE06_unless_they_name_another_method": ["Some of these results are doubtful; see the notes after them."], "band_gap_eV": {"HSE06": 8.11, "DD-r²SCAN": 10.15, "HISS": 9.45, "r²SCAN": 7.15}, "level_above_valence_band_eV": {"HSE06": 2.03, "DD-r²SCAN": 2.55, "HISS": 2.21, "r²SCAN": 1.97}, "distance_between_the_minima_u½Å": {"HSE06": 1.35, "DD-r²SCAN": 1.35, "HISS": 1.39, "r²SCAN": 1.25}, "longest_move_of_an_atom_Å": {"HSE06": 0.18, "DD-r²SCAN": 0.17, "HISS": 0.18, "r²SCAN": 0.15}, "part_of_each_relaxation_energy_from_ions_beyond_the_cell_eV": 0.39, "states": [{"charge": 1, "net_spin_μB": 2, "structure_in_HSE06": "One Fe lies on a 6-fold site of Al, with 6 O at 1.82 to 1.92 Å.", "relaxation_energy_eV": {"HSE06": 1.22, "DD-r²SCAN": 1.3, "HISS": 1.31, "r²SCAN": 1.15}, "phonon_energy_meV": {"HSE06": 65, "DD-r²SCAN": 68, "HISS": 67, "r²SCAN": 66}, "Huang_Rhys_factor": {"HSE06": 16.0, "DD-r²SCAN": 17.0, "HISS": 17.0, "r²SCAN": 15.0}}, {"charge": 0, "net_spin_μB": 3, "structure_in_HSE06": "One Fe lies on a 6-fold site of Al, with 6 O at 1.90 to 2.08 Å.", "relaxation_energy_eV": {"HSE06": 1.43, "DD-r²SCAN": 1.49, "HISS": 1.55, "r²SCAN": 1.27}, "phonon_energy_meV": {"HSE06": 67, "DD-r²SCAN": 69, "HISS": 69, "r²SCAN": 67}, "Huang_Rhys_factor": {"HSE06": 19.0, "DD-r²SCAN": 19.0, "HISS": 20.0, "r²SCAN": 17.0}}], "electron_capture": {"reaction": "Fe_Al(+1) + e⁻ → Fe_Al(0)", "centre": "attractive", "energy_released_eV": {"HSE06": 6.08, "DD-r²SCAN": 7.6, "HISS": 7.24, "r²SCAN": 5.18}, "barrier_rests_on_an_extended_curve_in": "HSE06, DD-r²SCAN, HISS and r²SCAN", "barrier_on_the_curves_eV": {"HSE06": "over 2.5", "DD-r²SCAN": "over 2.5", "HISS": "over 2.5", "r²SCAN": "over 2.5"}, "Marcus's_barrier_eV": {"HSE06": "over 2.5", "DD-r²SCAN": "over 2.5", "HISS": "over 2.5", "r²SCAN": "over 2.5"}, "emitted_light_eV": {"HSE06": 4.65, "DD-r²SCAN": 6.11, "HISS": 5.69, "r²SCAN": 3.92}, "its_width_at_0_K_eV": {"HSE06": 0.83, "DD-r²SCAN": 0.85, "HISS": 0.86, "r²SCAN": 0.77}, "absorbed_light_that_frees_the_carrier_eV": {"HSE06": 7.3, "DD-r²SCAN": 8.9, "HISS": 8.55, "r²SCAN": 6.33}, "doubts_on_the_cross_section": "In HSE06 the capture releases over three times its relaxation energy, where one vibration gives far too little, and other routes usually take over. An attractive centre often captures much faster through its hydrogen-like states.", "direct_multiphonon_cross_section_at_300_K_cm²": {"HSE06": "under 1e-24", "DD-r²SCAN": "under 1e-24", "HISS": "under 1e-24", "r²SCAN": "under 1e-24"}, "in_HSE06": {"coupling_eV_per_u½Å": 0.048, "coupling_taken_at": "Fe_Al(0)", "Sommerfeld_factor_at_300_K": 10.0}}, "hole_capture": {"reaction": "Fe_Al(0) + h⁺ → Fe_Al(+1)", "centre": "neutral", "energy_released_eV": {"HSE06": 2.03, "DD-r²SCAN": 2.55, "HISS": 2.21, "r²SCAN": 1.97}, "Marcus's_barrier_eV": {"HSE06": 0.09, "DD-r²SCAN": 0.24, "HISS": 0.11, "r²SCAN": 0.12}, "emitted_light_eV": {"HSE06": 0.81, "DD-r²SCAN": 1.25, "HISS": 0.89, "r²SCAN": 0.82}, "its_width_at_0_K_eV": {"DD-r²SCAN": 0.71}, "absorbed_light_that_frees_the_carrier_eV": {"HSE06": 3.46, "DD-r²SCAN": 4.04, "HISS": 3.75, "r²SCAN": 3.23}, "direct_multiphonon_cross_section_at_300_K_cm²": {"HSE06": 9.9e-18, "DD-r²SCAN": 3.7e-19, "HISS": 7.1e-18, "r²SCAN": 7.9e-18}, "its_range_among_the_hybrids_in_decades": 1.4, "in_HSE06": {"coupling_eV_per_u½Å": 0.0057, "coupling_taken_at": "Fe_Al(+1)", "Sommerfeld_factor_at_300_K": 1.0, "coefficient_at_300_K_cm³_per_s": 7.9e-11, "cross_section_cm²": {"150 K": 1.2e-17, "450 K": 1.1e-17}, "its_activation_energy_near_300_K_eV": 0.0}}, "agreement_between_methods": {"the_level_lies": {"in the gap's lower half": "HSE06, DD-r²SCAN, HISS and r²SCAN"}, "the_lower_barrier_on_the_curves_is": {"the hole's": "HSE06, DD-r²SCAN, HISS and r²SCAN"}, "the_electron's_capture_is": {"inverted": "HSE06, DD-r²SCAN, HISS and r²SCAN"}, "the_hole's_capture_is": {"inverted": "HSE06, DD-r²SCAN, HISS and r²SCAN"}, "range_of_λ_among_the_hybrids_as_percent_of_its_mean": 7}, "atoms_in_HSE06": {"orbital_that_takes_the_carrier": "By Löwdin's projections at x = 0.5 and one k-point, which can make like atoms differ, it has 47% on Fe1 (mostly d), 16% on O1 (mostly p) and 15% on O4 (mostly p), and 0% on the half of the atoms that is furthest from the defect.", "bonds_and_near_distances_that_change_most_Å_from_+1_to_0": ["O4–Fe1 1.896 → 2.081", "O1–Al4 2.065 → 1.912", "O1–Fe1 1.824 → 1.957", "Al2–O4 1.917 → 1.830", "Al1–O1 1.904 → 1.830", "O3–Al3 2.014 → 1.946"], "columns": "atom | place at x = 0, in Å from the defect's middle | move to x = 1, in Å | moments at x = 0 and 1, in μB | Bader charges likewise", "nearest_atoms": ["Fe1 | 0.00 0.00 0.00 | 0.00 -0.01 0.07 | 1.93 2.71 | 1.90 1.76", "O1 | -0.88 -1.33 0.89 | -0.11 -0.12 0.07 | 0.06 0.12 | -1.44 -1.62", "O2 | 1.64 -0.08 0.89 | 0.05 -0.01 0.03 | 0.01 0.01 | -1.47 -1.56", "O3 | -0.73 1.48 0.91 | 0.00 0.05 0.02 | -0.01 0.01 | -1.49 -1.56", "O4 | 0.70 1.26 -1.23 | 0.03 0.08 -0.10 | 0.01 0.09 | -1.49 -1.65", "O5 | 0.74 -1.23 -1.24 | 0.01 -0.01 -0.01 | -0.01 0.00 | -1.50 -1.57", "O6 | -1.45 0.00 -1.25 | -0.02 0.01 0.00 | -0.02 0.00 | -1.51 -1.58", "Al1 | 0.02 -2.75 1.78 | -0.03 -0.01 0.00 | 0.01 0.01 | 2.59 2.59", "Al2 | 2.41 1.38 -2.10 | -0.01 0.02 -0.01 | 0.00 0.01 | 2.59 2.59", "Al3 | 0.01 2.77 2.27 | -0.01 0.00 -0.02 | 0.00 0.00 | 2.59 2.59", "Al4 | -2.41 -1.35 2.27 | 0.02 -0.03 -0.02 | 0.00 0.01 | 2.59 2.59"]}, "curves_in_HSE06": {"columns": "x | Q in u½Å | the cell's energy in eV above its own minimum, of Fe_Al(+1) | of Fe_Al(0). Brackets mark a point that the curve leaves out, as one charge's electrons are changing their state there or before it, and a dash one that wasn't obtained.", "points": ["-1.50 | -2.03 | 2.628 | –", "-1.13 | -1.53 | 1.422 | –", "-0.77 | -1.04 | 0.620 | –", "-0.40 | -0.54 | 0.159 | (1.780)", "0.00 | 0.00 | 0.000 | 1.037", "0.25 | 0.34 | 0.056 | 0.575", "0.50 | 0.68 | 0.216 | 0.252", "0.75 | 1.02 | 0.476 | 0.062", "1.00 | 1.35 | 0.824 | 0.000", "1.37 | 1.86 | 1.526 | 0.136", "1.79 | 2.42 | 2.489 | 0.596", "2.21 | 2.99 | (3.490) | 1.398", "2.65 | 3.60 | – | 2.600"]}, "host_crystal": {"primitive_cell_Å": ["-4.7596 0.0000 0.0000", "2.3798 -4.1219 0.0000", "-2.3798 1.3740 4.3321"], "supercell_matrix": [[-2, -3, -1], [0, 2, -1], [3, 0, -1]], "nearest_image_Å": 12.7, "means_over_directions_in_r²SCAN": {"optical_permittivity": 3.1, "static_permittivity": 10.1, "mean_longitudinal_optical_phonon_meV": 108}, "masses_of_one_band_and_valley_in_HSE06": {"electron": {"density_of_states": 0.38, "harmonic_mean": 0.38}, "hole": {"density_of_states": 2.1, "harmonic_mean": 0.9}}}, "notes_on_the_results": {"notes_with_values_in_HSE06_unless_they_name_another_method": ["At the other charge's structure Fe_Al(+1) has a lower electronic state than the one whose values are given: by 0.22 eV in HSE06 (net spin 4 μB), 0.65 eV in DD-r²SCAN (net spin 4 μB), 0.16 eV in HISS (net spin 4 μB) and 0.07 eV in r²SCAN (net spin 4 μB).", "This Fe_Al(0) lies 0.90 eV above the lowest that was found at that charge, which has a net spin of 5 μB against this one's 3. The level between the two charges' lowest states is at 1.13 eV from the valence band's edge.", "At its own structure Fe_Al(0) has a lower electronic state than the one whose values are given: by 0.73 eV in HSE06 (net spin 5 μB), 1.30 eV in DD-r²SCAN (net spin 5 μB), 0.68 eV in HISS (net spin 5 μB) and 0.67 eV in r²SCAN (net spin 5 μB).", "At the other charge's structure Fe_Al(0) has a lower electronic state than the one whose values are given: by 0.60 eV in HSE06 (net spin 5 μB), 1.10 eV in DD-r²SCAN (net spin 5 μB), 0.53 eV in HISS (net spin 5 μB) and 0.66 eV in r²SCAN (net spin 1 μB).", "One carrier changes the net spin by only 1 μB, so no single capture joins the two charges' lowest states."]}, "run_times": ["HSE06 relaxation and search for lower electronic states in our DFT code, 4 runs (190 atoms): 22 to 69 s each on one H100.", "HSE06 in our DFT code: both charges' relaxations, the points of both curves, and the searches for lower electronic states (190 atoms): 320 s on one H100.", "HSE06 relaxation of the perfect supercell, and band edges in the primitive cell, in our DFT code (190 atoms): 22 s on one H200.", "HSE06 electron–phonon couplings with the band edges in our DFT code (190 atoms): 176 s on one H100.", "DD-r²SCAN in our DFT code: both charges' relaxations, the points of both curves, and the searches for lower electronic states (190 atoms): 479 s on one H100.", "DD-r²SCAN relaxation of the perfect supercell, and band edges in the primitive cell, in our DFT code (190 atoms): 14 s on one H200.", "HISS in our DFT code: both charges' relaxations, the points of both curves, and the searches for lower electronic states (190 atoms): 377 s on one H100.", "HISS relaxation of the perfect supercell, and band edges in the primitive cell, in our DFT code (190 atoms): 28 s on one H200.", "r²SCAN in our DFT code: both charges' relaxations, the points of both curves, and the searches for lower electronic states (190 atoms): 2,184 s on 32 vCPUs (AMD EPYC 9755).", "r²SCAN relaxation of the perfect supercell, and band edges in the primitive cell, in our DFT code (190 atoms): 12 s on 32 vCPUs (AMD EPYC)."]}